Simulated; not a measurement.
{"series": "Loss of X from MoCl2X3 as a radical, in the gas", "what_changes": "the ligand X", "about": "These values are gathered from the members' own records, and the series may have further members that aren't given here. A pair of members is compared in the methods that have both. The methods disagree on it if two put it in opposite orders, each by more than any stated margin, and it's otherwise too close to tell if one is within that margin. Signs are counted likewise. A percentage is null where the mean size is within the margin. Agreement between methods doesn't show that they're right.", "quantities": [{"quantity": "the reaction's enthalpy at 298 K, in kJ/mol", "methods_and_checks": ["Single points, in Gaussian bases, on PBE0-D3(BJ) structures, with shared vibrational and spin–orbit terms. CCSD(T) is in a triple-zeta basis, with MP2's correction to quadruple zeta. A member may never have been made. The check that follows covers only the members that are marked as within it. On 30 measured transition metals' bond enthalpies (nearly all to F, Cl or methyl, and none of them to Zr or Hf), ωB97M-V is off by a mean of 18 kJ/mol (4.8%), and passes the marks that were set beforehand."], "members": [{"member": "MoF3Cl2 (X = F)", "note": "It's within the check.", "ωB97M-V": 351.0, "PBE0-D3(BJ)": 350.2, "r²SCAN-D4": 389.0, "ωB97M(2)": 364.1, "CCSD(T)": 352.9}, {"member": "MoCl2(NH2)3 (X = NH2, amido)", "ωB97M-V": 259.7, "PBE0-D3(BJ)": 261.3, "r²SCAN-D4": 269.8, "ωB97M(2)": 279.2, "CCSD(T)": 274.3}, {"member": "MoCl2(OH)3 (X = OH, hydroxo)", "ωB97M-V": 283.8, "PBE0-D3(BJ)": 285.8, "r²SCAN-D4": 310.9, "ωB97M(2)": 302.7, "CCSD(T)": 293.9}, {"member": "MoCl2(OiPr)3 (X = OiPr, isopropoxo)", "ωB97M-V": 262.0, "PBE0-D3(BJ)": 264.3, "r²SCAN-D4": 282.0, "ωB97M(2)": 291.4}], "agreement": {"margin": 4.0, "all methods": {"on_each_member's_sign": {"agree": 4, "disagree": 0}, "on_each_pair's_order": {"agree": 5, "disagree": 0, "too_close_to_tell": 1}}, "PBE0-D3(BJ) against ωB97M-V": {"on_each_member's_sign": {"agree": 4, "disagree": 0}, "on_each_pair's_order": {"agree": 5, "disagree": 0, "too_close_to_tell": 1}, "mean_difference": 1.28, "mean_absolute_difference_as_percent_of_the_mean_size": 0.6, "mean_absolute_difference_in_changes_between_members_as_percent_of_their_mean_size": 3.3}, "r²SCAN-D4 against ωB97M-V": {"on_each_member's_sign": {"agree": 4, "disagree": 0}, "on_each_pair's_order": {"agree": 5, "disagree": 0, "too_close_to_tell": 1}, "mean_difference": 23.8, "mean_absolute_difference_as_percent_of_the_mean_size": 8.2, "mean_absolute_difference_in_changes_between_members_as_percent_of_their_mean_size": 30.7}, "ωB97M(2) against ωB97M-V": {"on_each_member's_sign": {"agree": 4, "disagree": 0}, "on_each_pair's_order": {"agree": 5, "disagree": 0, "too_close_to_tell": 1}, "mean_difference": 20.2, "mean_absolute_difference_as_percent_of_the_mean_size": 7.0, "mean_absolute_difference_in_changes_between_members_as_percent_of_their_mean_size": 16.7}, "CCSD(T) against ωB97M-V": {"on_each_member's_sign": {"agree": 3, "disagree": 0}, "on_each_pair's_order": {"agree": 3, "disagree": 0}, "mean_difference": 8.87, "mean_absolute_difference_as_percent_of_the_mean_size": 3.0, "mean_absolute_difference_in_changes_between_members_as_percent_of_their_mean_size": 13.9}}}, {"quantity": "the length of the bond that breaks, in Å", "methods_and_checks": ["Relaxed in PBE0-D3(BJ), in the DFT code. On 33 measured gas-phase bond lengths, PBE0-D3(BJ) is off by a mean of 0.009 Å (0.5%), and passes the marks that were set beforehand."], "members": [{"member": "MoF3Cl2 (X = F)", "PBE0-D3(BJ)": 1.871}, {"member": "MoCl2(NH2)3 (X = NH2, amido)", "PBE0-D3(BJ)": 1.928}, {"member": "MoCl2(OH)3 (X = OH, hydroxo)", "PBE0-D3(BJ)": 1.856}, {"member": "MoCl2(OiPr)3 (X = OiPr, isopropoxo)", "PBE0-D3(BJ)": 1.843}]}]}